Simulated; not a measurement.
{"step": "CCHO* + O* → CCO* + OH*", "face": "Mo(321)", "about": "Part of a network of reactions for the thermal atomic layer deposition of Mo on itself. The slab was cut from the crystal at rev-vdW-DF2's lattice (a = 3.149 Å), and is 8.2 Å thick, with its lowest 45% of atoms held. It has narrow (110) terraces, between close-packed steps. In rev-vdW-DF2's tests of this slab with Cl, CO and an adatom, a finer k-mesh than the energies' moved an energy of adsorption by up to 0.02 eV (0.9%), a wider cell (where the site was the same) by 0.010 eV (0.5%), and more held layers by 0.007 eV (0.4%), where the percentages are of those energies' mean size.", "method": "Plane-wave PAW DFT in our DFT code. rev-vdW-DF2 made the structures and vibrations, from starts that learned potentials proposed, and r²SCAN+rVV10, optB88-vdW and RPBE are single points on those structures. optB88-vdW is close kin to rev-vdW-DF2, so their agreement shows little, and RPBE has no dispersion, so it binds large fragments too weakly. A star marks what is adsorbed. Each fragment is alone in its cell on a clean face, where a film that grows is crowded and rough. Energies are electronic, with no zero-point energy unless they say so. The slab is Mo66, with its lowest 30 atoms held, in a cell of 1.11 nm² by 25 Å, with a dipole correction. Its k-mesh is 2×2 shifted for structures and 3×3 for energies, which are extrapolated from a Gaussian smearing of 0.2 eV. Each energy had a search for lower electronic states. rev-vdW-DF2's also tested for a magnet, and the other methods have spin only where it found one. Wavenumbers are with the slab held still, so by the reduced mass the stretch of a bond to one of its atoms is too low, by up to about half where that atom is much the lighter. Reactants and products are each at their lowest found, and apart, from runs that aren't among those timed here. Atoms count as bonded within 1.22 times the sum of their covalent radii plus 0.1 Å, and hollows of different stacking aren't told apart.", "search": "The learned potential PET-MAD began 18 scans and 40 guesses with the bonds half made, and refined the lowest, which it also tried at 24 other places. Another learned potential climbed from 32 copies of the lowest tops. DFT tried 2 of the lowest paths, and a lower one may exist. Moves between sites and conformers are taken to be faster than the step. One calculator jumped between all these structures, which is the likely cause of any warning on its trajectory's energy.", "known_errors": ["Against 15 barriers of small molecules on Ru, Rh, Ir and NiAl, derived from measurements (three are those of functionals that match molecular beams, one of them RPBE), the mean absolute error was 0.41 eV (46% of the mean size) in rev-vdW-DF2, 0.50 (55%) in r²SCAN+rVV10, 0.35 (39%) in optB88-vdW and 0.16 (18%) in RPBE. On average rev-vdW-DF2 put the 7 from the gas 0.56 eV (77%) too low, the 5 splittings on the surface 0.29 eV (31%) too low and the 3 recombinations 0.28 eV (22%) too high. In rev-vdW-DF2, 29 differences between them of over 0.2 eV (0.87 on average) were 58% off, and 86% had the right sign. So rev-vdW-DF2 missed our pass mark (0.2 eV and 25%, with differences under 50% off and 85% right in sign). RPBE met it. Trends between faces are barely tested. No measured case had a halogen, a precursor or a large ligand, or was on Mo or a silicide.", "A random 162 steps were searched again on PET-MAD alone, about three times as hard and from another seed. In rev-vdW-DF2 its top was over 0.1 eV lower (about 14% of a typical barrier) in 24, and that much higher in 11. Only 10 of the lower ones were converged saddles that lead to the products, and those were at most 0.5 eV lower.", "As a test of the program alone, VASP made r²SCAN+rVV10 single points on the same structures for 1099 steps of smaller fragments without spin. Its barriers differed from our DFT code's by a mean 0.004 eV (0.6% of their mean size), and by at most 0.03."], "outcome": "The top is a saddle that was converged on DFT's forces, with a negative curvature along its mode. DFT relaxations from its two sides gave the structures before and after it. Those could stop at 0.05 eV/Å, so either may be a shelf and no true minimum.", "top_above_the_reactants_eV": {"rev-vdW-DF2": 1.6, "r²SCAN+rVV10": 1.72, "optB88-vdW": 1.65, "RPBE": 1.76, "range": "0.16 eV, 10% of their mean size (0.12 eV without RPBE)"}, "reaction_energy_eV": {"rev-vdW-DF2": 0.73, "r²SCAN+rVV10": 0.74, "optB88-vdW": 0.73, "RPBE": 0.56, "range": "0.18 eV, 26% of their mean size (0.01 eV without RPBE)", "signs": "agree"}, "rates": {"about": "By transition-state theory, at kT/h over the highest in free energy of the top and the two sides, with no tunnelling, diffusion or count of equivalent paths. Where two fragments meet, a constant is per site, and is to be multiplied by both coverages. The adsorbate's atoms vibrate harmonically on a rigid slab, with imaginary modes and those under 50 cm⁻¹ raised to that, which understates the entropy of what is loosely bound.", "°C": [200, 300, 400], "forward": {"rev-vdW-DF2_zero_point_change_to_the_top_eV": -0.15, "rev-vdW-DF2_prefactor_over_the_top_at_300_°C_per_s": "5.8e+12", "log10_rate_constant_per_s": {"rev-vdW-DF2": [-2.7, 0.1, 2.0], "r²SCAN+rVV10": [-4.0, -1.0, 1.1], "optB88-vdW": [-3.3, -0.4, 1.6], "RPBE": [-4.4, -1.3, 0.8], "range": [1.7, 1.4, 1.2], "range_without_RPBE": [1.3, 1.1, 0.9]}}, "backward": {"rev-vdW-DF2_zero_point_change_to_the_top_eV": -0.12, "rev-vdW-DF2_prefactor_over_the_top_at_300_°C_per_s": "1.3e+12", "log10_rate_constant_per_s": {"rev-vdW-DF2": [4.1, 5.5, 6.5], "r²SCAN+rVV10": [3.0, 4.5, 5.7], "optB88-vdW": [3.6, 5.0, 6.1], "RPBE": [0.7, 2.7, 4.1], "range": [3.4, 2.8, 2.4], "range_without_RPBE": [1.1, 1.0, 0.8]}}}, "in_rev-vdW-DF2": {"apart": {"CCHO*": "C to 4 Mo; C to 3 Mo; O to 2 Mo", "O*": "O to 3 Mo", "CCO*": "C to 3 Mo (×2); O to 2 Mo", "OH*": "O to 2 Mo"}, "along_the_path": {"before": {"eV_against_the_top_on_the_structures_mesh": -1.31, "parting_C2–H3_Å": 1.1, "forming_H3–O5_Å": 2.29, "bonded": "C to 3 Mo; C to 2 Mo; O to 2 Mo; O to 3 Mo"}, "top": {"eV_against_the_top_on_the_structures_mesh": 0.0, "parting_C2–H3_Å": 1.56, "forming_H3–O5_Å": 1.19, "bonded": "C to 3 Mo; C to 2 Mo; O to 2 Mo; O to 3 Mo"}, "after": {"eV_against_the_top_on_the_structures_mesh": -0.25, "parting_C2–H3_Å": 2.6, "forming_H3–O5_Å": 0.98, "bonded": "C to 3 Mo (×2); O to 2 Mo; O to 3 Mo"}}, "at_the_top": {"bonds_to_the_slab_Å": {"C1–Mo(s)": [2.07, 2.14, 2.22], "C2–Mo(s)": [2.17, 2.35], "O4–Mo(s)": [2.1, 2.21], "O5–Mo(s)": [2.1, 2.13, 2.17]}, "own_bonds_Å": {"C1–C2": 1.41, "C2–O4": 1.4, "H3–O5": 1.19}, "bader_charge_e": -2.5, "bader_charges_e": {"C1": -0.78, "C2": -0.0, "H3": 0.46, "O4": -1.04, "O5": -1.13}, "work_function_eV": {"clean": 4.45, "with_it": 4.64}, "d_band_centre_of_the_bonded_atoms_when_clean_eV": -0.2, "largest_move_of_a_slab_atom_Å": 0.18, "wavenumbers_cm-1": "1314i 259 283 309 367 404 422 438 472 509 653 822 984 1209 1275", "structure_Å": "C1 0.00 0.00 0.35; C2 -1.23 -0.49 0.84; H3 -1.95 0.89 0.90; O4 -1.46 -1.73 1.44; O5 -1.97 1.94 0.34; Mo(s) -1.06 -0.60 -1.51; Mo(s) 1.82 -0.02 -0.63; Mo(s) -0.11 1.90 -0.64; Mo(s) -3.14 -1.20 0.10; Mo(s) -1.04 -3.23 0.03; Mo(s) -3.06 1.32 -1.43; Mo(s) -2.09 3.82 -0.65"}}, "run_times": ["a search for a fragment's poses with the learned potential PET-MAD (70 atoms): 482 s on 16 vCPUs (Intel Xeon).", "a search for a step's saddles with the learned potential PET-MAD (71 atoms): 971 s on 16 vCPUs (AMD EPYC).", "rev-vdW-DF2 search for a saddle and its ends in our DFT code, with the learned potential PET-MAD choosing the steps (71 atoms): 486 s on 16 vCPUs (AMD EPYC).", "rev-vdW-DF2 relaxation of a slab in our DFT code (66 atoms): 29 s on 16 vCPUs (AMD EPYC).", "rev-vdW-DF2 single point on a slab in our DFT code, with a search for lower electronic states, 3 runs (66 to 71 atoms): 16 to 336 s each on 16 vCPUs (AMD EPYC).", "r²SCAN+rVV10 single point on a slab in our DFT code, with a search for lower electronic states, 2 runs (66 to 71 atoms): 117 to 191 s each on 16 vCPUs (AMD EPYC).", "optB88-vdW single point on a slab in our DFT code, with a search for lower electronic states, 2 runs (66 to 71 atoms): 36 to 54 s each on 16 vCPUs (AMD EPYC).", "RPBE single point on a slab in our DFT code, with a search for lower electronic states, 2 runs (66 to 71 atoms): 34 to 43 s each on 16 vCPUs (AMD EPYC).", "searches for saddles and their ends with a learned potential, and not DFT (71 atoms): 32 s on one shared H100.", "rev-vdW-DF2 force constants of an adsorbate by finite differences in our DFT code (71 atoms): 423 s on 16 vCPUs (AMD EPYC)."]}